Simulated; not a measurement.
{"formula": "Tl2HfSi3O9", "space_group": "P6_3/m", "property": "relaxed structure and formation energy", "method": {"name": "r²SCAN", "program": "our DFT code", "known_error": "On oxides and halides in our tests, it missed measured formation enthalpies by 0.07 eV per atom and volumes by 1% on average. Its competing phases and elements may have used any of our builds. Put on one zero, their energies agreed within 0.13 meV per atom in nine of ten, but about one magnetic run in fifty ended in another state."}, "notes": ["A learned potential took the relaxation's first steps, and DFT finished it. No distortion of lower symmetry was looked for, except any that an order of spins or orbitals brings, so the crystal may be unstable against one.", "The values with spin–orbit coupling rest on a further run, with no atom moved. All the others leave it out. In our tests on six compounds, our DFT code and VASP differed by 0.01 eV per atom on average in the coupling's effect on the formation energy.", "The hull is built from a list of measured and predicted phases of these elements, in the same method. Most of those were relaxed by a learned potential and then loosely by DFT, which in a few left the potential's cell as it was.", "In our tests the cohesive energies of 22 transition metals missed by 0.4 eV per atom on average, and a compound carries its elements' errors in proportion.", "Without spin–orbit coupling, which lowers free atoms of Tl, Pb, Bi and Po, the cohesive energy is too high.", "A label such as O1 counts that element's sites, in the structure's order.", "The formation energy is relative to hcp Tl, hcp Hf, diamond Si and O₂ molecules.", "Our list of phases has no other structure of this formula, so none was compared.", "The gap in r²SCAN is typically 20 to 30% too narrow, by our tests.", "With spin–orbit coupling a gap in r²SCAN is usually too narrow, so it needn't be nearer the real one than the gap without."], "values": {"formation_energy_eV_per_atom": -2.793, "energy_above_hull_meV_per_atom": 0, "cohesive_energy_eV_per_atom": 6.13, "band_gap_eV": 3.76, "gap_is_direct": false, "least_direct_gap_eV": 3.78, "density_g_per_cm3": 6.24, "volume_Å3_per_atom": 14.47, "magnetic_order": "none", "formation_energy_with_spin_orbit_eV_per_atom": -2.767, "band_gap_with_spin_orbit_eV": 3.55, "least_direct_gap_with_spin_orbit_eV": 3.58, "dimensions_of_bonding": 3, "is_polar": false, "nearest_neighbours_Å": {"Si–O": 1.6, "Hf–O": 2.07, "Tl–O": 2.9}, "neighbours": {"Tl": "9 O (3 at 2.90, 3 at 3.17 and 3 at 3.24 Å) [3 more O at 3.51 Å]", "Hf": "6 O at 2.07 Å [HfO₆ octahedron]", "Si": "4 O (2 at 1.60 and 2 at 1.65 Å) [SiO₄ tetrahedron, angles 106 to 116°]", "O1": "2 Si at 1.65 Å (134° apart) and 2 Tl at 3.24 Å", "O2": "1 Si at 1.60 Å, 1 Hf at 2.07 Å (Si–O–Hf 144°) and 2 Tl at 2.90 and 3.17 Å"}, "shortest_distances_of_other_pairs_Å": {"Si–Si": 3.04, "Hf–Si": 3.5, "Tl–Si": 3.62, "Tl–Tl": 3.87}, "lowest_mixture_of_other_formulas": [{"formula": "Tl2HfSi2O7", "space_group": "P2_1/m", "share_of_atoms": 0.8, "formation_energy_eV_per_atom": -2.711, "structure_is_by_analogy": true}, {"formula": "SiO2", "space_group": "P3_221", "share_of_atoms": 0.2, "formation_energy_eV_per_atom": -3.021, "structure_is_from": "the Materials Project"}], "energy_above_that_mixture_meV_per_atom": -20}, "structure": {"cell": {"a": 7.011, "c": 10.2}, "sites": [["Tl", "4f", "1/3", "2/3", 0.0603], ["Hf", "2b", 0, 0, 0], ["Si", "6h", 0.3871, 0.1314, 0.25], ["O", "6h", 0.4909, 0.4001, 0.25], ["O", "12i", 0.0264, 0.7723, 0.6168]], "relaxed_in": "r²SCAN", "before_relaxation": {"source": "a guess, made by putting other elements into another crystal's structure, and relaxing or resizing it with learned potentials", "space_group": "P6_3/m", "cell": {"a": 7.016, "c": 10.204}, "sites": [["Tl", "4f", "1/3", "2/3", 0.0623], ["Hf", "2b", 0, 0, 0], ["Si", "6h", 0.3866, 0.1322, 0.25], ["O", "6h", 0.4915, 0.4012, 0.25], ["O", "12i", 0.0273, 0.7733, 0.617]]}}, "notes_on_the_results": {"notes": ["Through its 9 O, Tl shares a face with 1 Tl, edges with 3 Tl, 3 Hf and 3 Si, and corners with 6 Si. Through its 6 O, Hf shares edges with 6 Tl, and corners with 6 Si. Through its 4 O, Si shares edges with 2 Tl, and corners with 4 Tl, 2 Hf and 2 Si (Si–O–Si 134°).", "The relaxed crystal is itself among the listed phases, one built by analogy with a form of K₂HfSi₃O₉.", "No moments survive from a start with parallel spins.", "The band gap is indirect, from M to Γ. The least direct gap lies at Γ."]}, "run_times": {"relaxation_and_ground_state": ["The learned potential PET-MAD, first guess at the structure, which DFT may not use (30 atoms): 17 s on 4 vCPUs (AMD EPYC).", "Our DFT code, r²SCAN single point (30 atoms, 48 k-points, spin-polarised): 5 s on 16 vCPUs (AMD EPYC).", "Our DFT code, r²SCAN single point (30 atoms, 18 k-points): 25 s on 4 vCPUs (Intel Xeon).", "Our DFT code, r²SCAN relaxation, 2 runs (30 atoms): 6 s (108 k-points, 2 steps) and 11 s (48 k-points, 5 steps) on 16 vCPUs.", "Our DFT code, r²SCAN single point with band energies, 2 runs (30 atoms, 48 k-points): 6 s (bands at 10 k-points) and 15 s (bands at 24 k-points) on 16 vCPUs (Intel Xeon).", "Our DFT code, r²SCAN+SOC single point with band energies, 2 runs (30 atoms, 18 k-points): 12 s (with a search for the band edges over many further k-points) and 22 s (bands at 8 k-points) on 16 vCPUs (Intel Xeon).", "Together these used 23 vCPU-minutes."]}}